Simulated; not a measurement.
{"formula": "NiAuBi4", "space_group": "C2/c", "property": "Bader charges", "method": {"name": "r²SCAN+rVV10, with Bader's analysis of the density", "program": "our DFT code", "known_error": "In our tests on over 100 crystals, our DFT code's and VASP's mean charges of an element differed by 0.01 e in the median, and by about 0.3 e at most, in perchlorates, where our DFT code's match a calculation with all the electrons."}, "notes": ["Sites are numbered by element in the order of the structure's list, and are given only where an element's atoms differ by 0.05 e or more.", "A Bader charge is not an oxidation state: in a salt it's usually smaller, and in an alloy it also counts how the atoms share the space.", "Our own script averages the atoms' charges, and gives any maximum of the density on a bond between two like atoms of a non-metal or metalloid to those atoms.", "Electrons between the atoms, as in an electride, count as an atom's unless the density has a maximum there.", "The values leave out spin–orbit coupling."], "structure": {"cell": {"a": 8.591, "b": 13.2, "c": 6.075, "beta": 118.25}, "sites": [["Ni", "4e", 0, 0.032, 0.25], ["Au", "4e", 0, 0.3673, 0.25], ["Bi", "8f", 0.1235, 0.1811, 0.5957], ["Bi", "8f", 0.2255, 0.442, 0.8468]], "relaxed_in": "r²SCAN+rVV10", "starting_structure": "a calculated one from the Alexandria database"}, "values": {"mean_charges_e": {"Ni": -0.26, "Au": -0.66, "Bi": 0.23}, "charges_of_unlike_sites_e": {"Bi1": 0.26, "Bi2": 0.2}, "mean_basin_volumes_Å3": {"Ni": 14.3, "Au": 25.8, "Bi": 27.9}}, "ground_state": {"method": "r²SCAN+rVV10", "program": "our DFT code", "energy_above_hull_meV_per_atom": 106, "magnetic_order": "none"}, "run_times": {"this_property": ["Our DFT code, r²SCAN+rVV10 single point with Bader charges (12 atoms, 320 k-points): 37 s on 16 vCPUs (Intel Xeon)."]}}